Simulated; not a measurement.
{"formula": "Mn2GeS4", "space_group": "Pnma", "property": "electric field gradients and quadrupole couplings", "method": {"name": "r²SCAN", "program": "dft", "known_error": "In our tests on 74 crystals, none a known magnet or with a U, 83 quadrupole couplings lay typically 10% from the measured ones, but small ones can be far off, and in four salts with nearly degenerate d orbitals Fe's Mössbauer splittings were mostly 1.6 to 3 times too large."}, "notes": ["The gradients are for atoms at rest. Vzz is the tensor's principal value of largest size. A coupling is the size of eQVzz/h, for the isotope's tabulated quadrupole moment Q (Stone, IAEA, INDC(NDS)-0833, 2021). A site's number counts its element's sites in the structure's order.", "The gradients are those of the magnetic state, whose order, uneven filling of the orbitals or slight distortion can give a site a gradient or an asymmetry that the structure's symmetry forbids. Where it makes a site's atoms differ, the largest is given. An NQR line leaves out the hyperfine field of that order, which would split it.", "The remaining notes are on the crystal's structure and ground state.", "r²SCAN can choose the wrong magnetic order, or give one to a crystal that really has none."], "caution": "The crystal's structure or ground state is in some doubt; see the notes after the results.", "values": {"sites": {"Mn1": {"Vzz_1e21_V_per_m2": -0.81, "asymmetry": 0.65, "Vzz_axis": "at 58° to its shortest bond (to S)", "isotope": "55Mn", "quadrupole_coupling_size_MHz": 6.46, "highest_NQR_line_MHz": 1.81}, "Mn2": {"Vzz_1e21_V_per_m2": 1.4, "asymmetry": 0.19, "Vzz_axis": "at 83° to its shortest bond (to S)", "isotope": "55Mn", "quadrupole_coupling_size_MHz": 11.1, "highest_NQR_line_MHz": 3.32}, "Ge": {"Vzz_1e21_V_per_m2": -2.14, "asymmetry": 0.51, "isotope": "73Ge", "quadrupole_coupling_size_MHz": 10.2, "highest_NQR_line_MHz": 1.66}, "S1": {"Vzz_1e21_V_per_m2": 15.4, "asymmetry": 0.13, "isotope": "33S", "quadrupole_coupling_size_MHz": 25.9, "highest_NQR_line_MHz": 13.0}, "S2": {"Vzz_1e21_V_per_m2": 12.2, "asymmetry": 0.4, "isotope": "33S", "quadrupole_coupling_size_MHz": 20.4, "highest_NQR_line_MHz": 10.5}, "S3": {"Vzz_1e21_V_per_m2": 12.5, "asymmetry": 0.24, "isotope": "33S", "quadrupole_coupling_size_MHz": 21.0, "highest_NQR_line_MHz": 10.6}}}, "structure": {"cell": {"a": 12.717, "b": 7.403, "c": 6.021}, "sites": [["Mn", "4a", 0, 0, 0], ["Mn", "4c", 0.2713, 0.25, -0.0067], ["Ge", "4c", 0.0895, 0.25, 0.4146], ["S", "4c", 0.0927, 0.25, 0.7789], ["S", "4c", 0.4298, 0.25, 0.2426], ["S", "8d", 0.1677, 0.0157, 0.2495]], "relaxed_in": "r²SCAN", "starting_structure": "a measured one from the Crystallography Open Database"}, "ground_state": {"method": "r²SCAN", "program": "dft", "energy_above_hull_meV_per_atom": 0, "magnetic_order": "antiferromagnetic"}, "notes_on_the_results": {"notes": ["By Löwdin's projections, Mn1's d orbitals hold 5.33 electrons, and dxy + dx²−y² − (dxz + dyz)/2 − dz² is −0.01, with z along the axis of Vzz; Mn2's d orbitals hold 5.33 electrons, and dxy + dx²−y² − (dxz + dyz)/2 − dz² is +0.03, with z along the axis of Vzz. These counts move charge from anions to cations, so they compare only between sites with like neighbours, and to about 0.03 electron. A positive imbalance makes Vzz more positive, but uneven p orbitals, which aren't counted, often outweigh it.", "The remaining notes are on the crystal's structure and ground state.", "The crystal's relaxation moved far from the starting structure.", "An atom of Mn has a shortest bond of 2.51 Å, against 2.28 in the starting structure. So it may have ended in a higher spin state than the real crystal's, and then the structure, moments and gap aren't the real one's.", "Without a U, the gap in r²SCAN of a compound with moments on an open d shell can be several times too narrow."]}, "run_times": {"this_property": ["r²SCAN single point with electric field gradients (28 atoms, 90 k-points, spin-polarised): 52 s on 16 vCPUs (AMD EPYC).", "r²SCAN single point (28 atoms, 90 k-points, spin-polarised): 71 s on 16 vCPUs (AMD EPYC).", "Together these used 33 vCPU-minutes."]}}